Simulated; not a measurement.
{"formula": "Mn3Pt5", "space_group": "Cmmm", "property": "plasma frequency and Fermi velocity", "method": {"name": "r²SCAN", "program": "The DFT code and BoltzTraP2 26.3.1", "known_error": "In our tests on 28 metals, its plasma frequencies missed the measured ones by 13% in the median and were mostly too high, most of all in the magnets Fe and FeSn, at 1.7 and 2.6 times the measured."}, "notes": ["BoltzTraP2 interpolated the bands from 723 irreducible k-points. The sums over the Fermi surface are at 300 K, without spin–orbit coupling. The plasma frequency is Drude's, unscreened. All electrons are taken to have one mean free path λ, which isn't calculated. Correlations that make electrons heavier are left out.", "These are the figures of the magnetic order that is given, and can change much with that order.", "The remaining notes are on the crystal's structure and ground state.", "r²SCAN can give a metal moments that are too large, or that the real one lacks, and can choose the wrong order.", "r²SCAN's large moments on Mn made several metals' volumes over 5% too large in our tests."], "structure": {"cell": {"a": 7.647, "b": 7.881, "c": 3.942}, "sites": [["Mn", "2a", 0, 0, 0], ["Mn", "4j", 0, 0.2608, 0.5], ["Pt", "2b", 0.5, 0, 0], ["Pt", "4e", 0.25, 0.25, 0], ["Pt", "4h", 0.2366, 0, 0.5]], "relaxed_in": "r²SCAN", "starting_structure": "a calculated one from the Open Quantum Materials Database"}, "values": {"plasma_frequency_eV": 4.46, "rms_fermi_velocity_1e5_m_per_s": 5.12, "resistivity_times_mean_free_path_1e-16_ohm_m2": 14.2, "lowest_plasma_frequency_eV": 4.12, "highest_plasma_frequency_eV": 4.76, "resistivity_times_mean_free_path_along_best_axis_1e-16_ohm_m2": 12.4, "resistivity_times_mean_free_path_along_worst_axis_1e-16_ohm_m2": 17.4, "spin_polarisation_of_current_percent": 30}, "ground_state": {"method": "r²SCAN", "program": "dft", "energy_above_hull_meV_per_atom": 0, "magnetic_order": "ferrimagnetic"}, "notes_on_the_results": {"notes": ["The plasma frequency is 4.76 eV along b, 4.49 along c and 4.12 along a, with a root mean square of 4.46.", "The resistivity times λ is 12.4 × 10⁻¹⁶ Ω m² along b, 13.6 along c and 17.4 along a, with a harmonic mean of 14.2.", "The mean plasma frequency is 3.60 eV for the majority spin and 2.64 eV for the minority spin, which add in squares. In these sums the two spins have 0.17 and 0.26 states per eV and atom, with root-mean-square velocities of 6.53 and 3.90 × 10⁵ m/s. With one relaxation time, the current's spin polarisation is 30%, in favour of the majority spin."]}, "run_times": {"this_property": ["r²SCAN single point with band energies, 6 runs (8 atoms, 800 k-points, spin-polarised): from 19 s (bands at 112 k-points) to 29 s (bands at 362 k-points) on 16 vCPUs (AMD EPYC), summing to 2.4 min.", "BoltzTraP2, band interpolation and Boltzmann transport, 3 runs (8 atoms): from 12 s (12 bands, 112 irreducible k-points) to 18 s (13 bands, 723 irreducible k-points) on 4 vCPUs (Intel Xeon), summing to 44 s.", "Together these used 41 vCPU-minutes."]}}